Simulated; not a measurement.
{"formula": "C6H8Cl2N4O8", "space_group": "P2_1/c", "property": "relaxed structure and formation energy", "method": {"name": "r²SCAN+rVV10", "program": "dft", "known_error": "On molecular and organic crystals with hydrogen in our tests, none with a Hubbard U, it put 14 formation energies 0.1 eV per atom below their measured enthalpies, and made volumes 5% too small, on average."}, "notes": ["The hull is built from a list of measured and predicted phases of these elements, in the same method. Most of those were relaxed by a learned potential and then loosely by DFT, which in a few left the potential's cell as it was.", "The formation energy leaves out zero-point energy, which matters with so much hydrogen, and in our tests those of compounds rich in N–H bonds lay 0.06 to 0.19 eV per atom below their measured enthalpies.", "The cohesive energy is relative to free atoms, and not to free molecules.", "An organic compound can lie far above the hull and still keep, since its bonds change only over high barriers.", "The groups are judged by their atoms' distances, and leave out bonds to metals.", "A label such as C1 counts that element's sites, in the structure's order.", "The formation energy is relative to graphite, H₂ molecules, O₂ molecules, N₂ molecules and Cl₂ molecules.", "Our list of phases has no other structure of this formula, so none was compared.", "In a crystal of molecules, the gap in r²SCAN+rVV10 was typically 35 to 45% narrower than by G₀W₀ in our tests."], "values": {"formation_energy_eV_per_atom": -0.128, "energy_above_hull_meV_per_atom": 771, "cohesive_energy_eV_per_atom": 4.04, "band_gap_eV": 4.2, "gap_is_direct": false, "least_direct_gap_eV": 4.33, "density_g_per_cm3": 2.03, "volume_Å3_per_atom": 9.78, "magnetic_order": "none", "covalent_groups_of_non_metals_per_formula_unit": {"C6H8N4": 1, "ClO4": 2}, "dimensions_of_bonding": 0, "is_polar": false, "nearest_neighbours_Å": {"H–N": 1.02, "C–H": 1.08, "C–C": 1.4, "O–Cl": 1.44}, "neighbours": {"C1": "3 C (2 at 1.40 and 1 at 1.45 Å)", "C2 and C3": "1 H at 1.08 Å, 1 N at 1.33 Å and 1 C at 1.40 Å (N–C–C 108°)", "H1 and H2": "1 C at 1.08 Å", "H3": "1 N at 1.02 Å, facing 1 O at 2.05 Å (N–H···O 143°)", "H4": "1 N at 1.03 Å, facing 1 O at 1.82 Å (N–H···O 149°)", "O1, O2, O3 and O4": "1 Cl at 1.44 to 1.45 Å", "N1 and N2": "1 H at 1.02 to 1.03 Å, 1 C at 1.33 Å and 1 N at 1.33 Å (C–N–N 109 to 110°)", "Cl": "4 O (1 at 1.44 and 3 at 1.45 Å)"}, "lowest_mixture_of_other_formulas": [{"formula": "CO2", "space_group": "Pa-3", "share_of_atoms": 0.429, "formation_energy_eV_per_atom": -1.384, "structure_is_from": "the Materials Project"}, {"formula": "NH4Cl", "space_group": "P-43m", "share_of_atoms": 0.429, "formation_energy_eV_per_atom": -0.706, "structure_is_from": "the Materials Project"}, {"formula": "N2", "space_group": "P4_2/mnm", "share_of_atoms": 0.071, "formation_energy_eV_per_atom": -0.047, "structure_is_from": "the Materials Project"}, {"formula": "C", "share_of_atoms": 0.071}], "energy_above_that_mixture_meV_per_atom": 771}, "measured": ["Measured at 223 K: a = 5.102 Å, b = 13.942 Å, c = 8.943 Å and β = 113.97° (Boldog et al., Crystal Growth & Design, 2009; COD 4509511). The relaxed volume is 5.8% smaller. In the measured cell, the relaxed fractional coordinates put every atom but H within 0.20 Å of its measured place, and every H within 0.33 Å. A measured place of H is often rough, above all where it was found with X-rays, which hardly see H and put it too near the atom that it is bonded to.", "Measured: volume 10.38 Å³/atom (223 K, diffraction)."], "structure": {"cell": {"a": 4.94, "b": 13.778, "c": 8.863, "beta": 114.74}, "sites": [["C", "4e", 0.0605, 0.018, 0.4437], ["C", "4e", 0.1146, 0.1148, 0.4173], ["C", "4e", 0.1516, 0.5364, 0.84], ["H", "4e", 0.0787, 0.1814, 0.4702], ["H", "4e", 0.1507, 0.6135, 0.8185], ["H", "4e", 0.2841, 0.1736, 0.2516], ["H", "4e", 0.3085, 0.01, 0.1631], ["O", "4e", 0.2564, 0.7416, 0.4423], ["O", "4e", 0.2918, 0.5736, 0.5009], ["O", "4e", 0.3014, 0.1561, 0.015], ["O", "4e", 0.4262, 0.1854, 0.7887], ["N", "4e", 0.2323, 0.1157, 0.3068], ["N", "4e", 0.2561, 0.025, 0.2611], ["Cl", "4e", 0.4543, 0.6645, 0.5345]], "relaxed_in": "r²SCAN+rVV10", "before_relaxation": {"source": "a measured one from the Crystallography Open Database", "space_group": "P2_1/c", "cell": {"a": 5.102, "b": 13.942, "c": 8.943, "beta": 113.97}, "sites": [["C", "4e", 0.0605, 0.0181, 0.4443], ["C", "4e", 0.1201, 0.1131, 0.4222], ["C", "4e", 0.1425, 0.5349, 0.8387], ["H", "4e", 0.089, 0.172, 0.469], ["H", "4e", 0.134, 0.603, 0.822], ["H", "4e", 0.277, 0.159, 0.269], ["H", "4e", 0.283, 0.016, 0.19], ["O", "4e", 0.2552, 0.742, 0.4464], ["O", "4e", 0.289, 0.5776, 0.5071], ["O", "4e", 0.3385, 0.1552, 0.0329], ["O", "4e", 0.4176, 0.187, 0.7996], ["N", "4e", 0.231, 0.1146, 0.3111], ["N", "4e", 0.2464, 0.0259, 0.2614], ["Cl", "4e", 0.445, 0.6656, 0.5289]]}}, "notes_on_the_results": {"notes": ["DFT reaches this structure both by itself and after a learned potential has taken the relaxation's first steps. No distortion of lower symmetry was looked for, except any that an order of spins or orbitals brings, so the crystal may be unstable against one.", "Its volume ends 6% smaller than in the measured structure from which it began. The calculation leaves out thermal and zero-point expansion.", "The strongest bonds, judged by their lengths, form separate C₆H₈N₄ and ClO₄ groups, and the shortest contact between those is H–O at 1.82 Å. Between atoms other than H it is O–N at 2.75 Å.", "The relaxed crystal is itself among the listed phases, and the Materials Project or the COD lists a sample in its space group.", "No moments survive from a start with parallel spins.", "The band gap is indirect, from the zone-boundary point k = (0.5, 0, 0) to Γ. The least direct gap lies at the zone-boundary point k = (0.5, 0, 0). Here k is in the reciprocal axes of the conventional cell."]}, "run_times": {"relaxation_and_ground_state": ["The learned potential PET-MAD, first guess at the structure, which DFT may not use (56 atoms): 26 s on 4 vCPUs (AMD EPYC).", "r²SCAN+rVV10 single point, 2 runs (56 atoms, 20 k-points, spin-polarised): 44 to 59 s each on 16 vCPUs (AMD EPYC).", "r²SCAN+rVV10 relaxation, 5 runs (56 atoms): from 38 s (20 k-points, 2 steps) to 3.7 min (20 k-points, 19 steps) on 16 vCPUs, summing to 7.7 min.", "r²SCAN+rVV10 single point with band energies, 2 runs (56 atoms, 20 k-points): 15 s (bands at 20 k-points) and 21 s (bands at 41 k-points) on 16 vCPUs (AMD EPYC).", "Together these used 2.7 vCPU-hours."]}}